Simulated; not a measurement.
{"title": "On amorphous AlF₃, one Al atom takes 1 Br in exchange for the surface's halide", "sort": "ligand exchange", "process": "A model of a step in thermal atomic layer etching. Materials and reagents are varied systematically, so this pair needn't be a known or workable etch.", "surface": "amorphous AlF₃. The reacting atom is one of the top Al atoms, chosen for its low coordination. It starts with 5 F as neighbours, of which 1 F is terminal.", "notation": "Each energy is that of its equation's right side less the left, so it's negative where energy is released. What isn't in square brackets is a gas.", "series": [{"series": "On fluorides and fluorinated surfaces, a metal atom takes 1 Br in exchange for the surface's halide", "what_changes": "the surface", "here": "amorphous AlF₃"}, {"series": "On surfaces of AlF₃, a metal atom takes 1 Br in exchange for the surface's halide", "what_changes": "the face or the site", "here": "amorphous AlF₃"}, {"series": "On amorphous AlF₃, one Al atom takes 1 of an anionic ligand in exchange for the surface's halide", "what_changes": "the ligand", "here": "Br"}, {"series": "On amorphous AlF₃, one Al atom takes one Br after another", "what_changes": "their number", "here": 1}], "method": {"slab": "The slab is the lowest of 16 melts that were quenched within about 25 ps by the learned potential PET-MAD with D3(BJ). Both its sides were relaxed in r²SCAN+rVV10 before its lowest atoms were held. For this record DFT relaxed all but the 46 held atoms of the slab's 104 (Al₂₆F₇₈), in a periodic cell of 11.80 by 11.80 Å at 90° (1.39 nm²) that is 30 Å high.", "dft": "Plane-wave PAW DFT in our DFT code, with a cutoff of 570 eV (around which the plane waves fade out), the Γ point alone, Gaussian smearing of 0.02 eV and a dipole correction. Each gas is one molecule in a box, at the same cutoff. Structures were converged on r²SCAN+rVV10's own forces, to 0.03 eV/Å unless a doubt says otherwise, by our optimiser, in which a learned potential only chooses the next point. Each energy is then a single point with a search for lower electronic states, magnetic ones included. The values in HSE06-D3(BJ), rev-vdW-DF2, RPBE and ωB97M-V are such single points on r²SCAN+rVV10's structures, and not those methods' own minima or saddles. RPBE has no dispersion term, so can put a state that dispersion binds, as it does a large adsorbed molecule, far too high.", "search": "Each changed surface was searched with the potential PET-MAD-S 1.6, learned from r²SCAN without spin, with D3(BJ) added, in 144 to 576 relaxations from random starts, short hot dynamics, ligands placed anew and hops of anions. Only forms in which every ligand is whole and bonded to the reacting atom, and no other metal atom has moved by over 1.6 Å, were counted. Those counts include a deeper search, from new starts and with more moves of anions, for the surface without its Al atom and 3 F. The vacancy was also searched without the limit on moves, which gained 0.1 eV at most. Molecules' shapes and spins were searched with the learned potential OrbMol-v2. DFT relaxed the lowest one or few of each, and its own lowest is given. A lower form may exist."}, "known_errors": ["This sort missed our check against the temperatures at which chlorosilanes and TiCl₄ begin to etch fluoride powders, which tests only an order. Over 17 cases, the energy of an atom's whole removal from one flat face in r²SCAN+rVV10 put 28 of 38 like pairs (74%) in the measured order, where the mark was 75% and chance gives 50%. Those cases rest on seven slabs, and no other ligand or sort of surface was tested.", "A search with twice the effort and another seed led DFT to a form of one of the changed surfaces over 0.1 eV lower in 11 of 46 repeated cases (by up to 1.33 eV). Those repeats were made without any deeper search. On halides, slabs with 1.5 to 2.1 times the atoms changed 12 cases' energies by 0.076 eV on average (2.1% of their mean size), and by at most 0.22. VASP, on the same structures and where it found the same total moments, changed 26 cases' energies by 0.035 eV on average (1.3% of their mean size), and by at most 0.18. A finer k-mesh changed 24 cases' energies by 0.007 eV on average (0.2% of their mean size), and by at most 0.08.", "With two or more ligands on the atom, one search alone can miss a far lower form. ", "Molecules and crystals passed our check of the changes between like cases, against measured or tabulated enthalpies, which include the vibrations that these energies lack. r²SCAN+rVV10's mean errors, with their shares of the enthalpies' mean size, were 0.17 eV (5%) for 19 sublimations of halides, 0.10 eV (9%) for 13 gaseous dimers and adducts, 0.31 eV (33%) for 9 gas reactions that each exchange two to four F for Cl (half of it from InF₃ alone) and 0.33 eV (35%) for 4 reactions that form gaseous acetylacetonates. In the first two groups its values mostly lie above the enthalpies. On r²SCAN+rVV10's structures the four shares were 4, 8, 50 and 52% in HSE06-D3(BJ); 11, 10, 39 and 46% in rev-vdW-DF2; 43, 42, 41 and 53% in RPBE; 4, 5, 35 and 24% in ωB97M-V.", "Energies are electronic ones, extrapolated to no smearing, with no zero-point, thermal or entropy terms and no spin–orbit coupling. They hold for this slab and coverage, and the slab's size wasn't varied for this case.", "These are differences between minima. No barrier was calculated, nor any decomposition of the ligands, and each gas is the one written molecule, though some would condense or form larger ones."], "doubts": ["An amorphous surface has many unlike sites, and this is one site of one small model."], "values": [{"quantity": "energy to take up the last ligand from its acid", "definition": "[the starting surface] + HBr → [the surface with 1 Br on its Al atom and 1 F fewer] + HF", "eV": {"r²SCAN+rVV10": 0.36, "HSE06-D3(BJ)": 0.24, "rev-vdW-DF2": 0.37, "RPBE": 0.37, "ωB97M-V": 0.32}, "agreement": "The 4 methods with dispersion agree on the sign, and span 0.13 eV, or 36% of r²SCAN+rVV10's value. RPBE, without dispersion, has the same sign as r²SCAN+rVV10."}, {"quantity": "energy for the atom to leave with its ligands", "definition": "[the surface with 1 Br on its Al atom and 1 F fewer] → [the surface without its Al atom and 3 F] + AlF₂Br", "eV": {"r²SCAN+rVV10": 4.24, "HSE06-D3(BJ)": 3.83, "rev-vdW-DF2": 3.57, "RPBE": 2.25, "ωB97M-V": 4.09}, "agreement": "The 4 methods with dispersion agree on the sign, and span 0.67 eV, or 16% of r²SCAN+rVV10's value. RPBE, without dispersion, has the same sign as r²SCAN+rVV10."}, {"quantity": "energy for the atom to leave as its plain halide", "definition": "[the starting surface] → [the surface without its Al atom and 3 F] + AlF₃", "eV": {"r²SCAN+rVV10": 4.39, "HSE06-D3(BJ)": 3.93, "rev-vdW-DF2": 3.69, "RPBE": 2.43, "ωB97M-V": 4.2}, "agreement": "The 4 methods with dispersion agree on the sign, and span 0.70 eV, or 16% of r²SCAN+rVV10's value. RPBE, without dispersion, has the same sign as r²SCAN+rVV10."}, {"quantity": "energy of the whole removal from this site", "definition": "[the starting surface] + HBr → [the surface without its Al atom and 3 F] + AlF₂Br + HF", "eV": {"r²SCAN+rVV10": 4.61, "HSE06-D3(BJ)": 4.07, "rev-vdW-DF2": 3.93, "RPBE": 2.62, "ωB97M-V": 4.41}, "agreement": "The 4 methods with dispersion agree on the sign, and span 0.68 eV, or 15% of r²SCAN+rVV10's value. RPBE, without dispersion, has the same sign as r²SCAN+rVV10."}, {"quantity": "dimerisation energy of the product", "definition": "2 AlF₂Br → (AlF₂Br)₂", "eV": {"r²SCAN+rVV10": -2.16, "HSE06-D3(BJ)": -2.01, "rev-vdW-DF2": -1.84, "RPBE": -1.49, "ωB97M-V": -2.05}, "agreement": "The 4 methods with dispersion agree on the sign, and span 0.32 eV, or 15% of r²SCAN+rVV10's value. RPBE, without dispersion, has the same sign as r²SCAN+rVV10."}, {"quantity": "energy to take up the last ligand from another reagent", "definition": "[the starting surface] + SiBr₄ → [the surface with 1 Br on its Al atom and 1 F fewer] + SiFBr₃", "eV": {"r²SCAN+rVV10": -0.18, "HSE06-D3(BJ)": -0.17, "rev-vdW-DF2": -0.12, "RPBE": -0.09, "ωB97M-V": -0.21}, "agreement": "The 4 methods with dispersion agree on the sign, and span 0.09 eV, or 50% of r²SCAN+rVV10's value. RPBE, without dispersion, has the same sign as r²SCAN+rVV10."}, {"quantity": "energy of the whole removal from this site by that reagent", "definition": "[the starting surface] + SiBr₄ → [the surface without its Al atom and 3 F] + AlF₂Br + SiFBr₃", "eV": {"r²SCAN+rVV10": 4.06, "HSE06-D3(BJ)": 3.66, "rev-vdW-DF2": 3.45, "RPBE": 2.16, "ωB97M-V": 3.88}, "agreement": "The 4 methods with dispersion agree on the sign, and span 0.61 eV, or 15% of r²SCAN+rVV10's value. RPBE, without dispersion, has the same sign as r²SCAN+rVV10."}], "states": {"about": "All of these are r²SCAN+rVV10's, unless a key names another method. An atom's number is its place in the cell, and a bonded neighbour is any atom within about 1.3 times the sum of the covalent radii. A slab's gap and edges are those of the whole thin slab at its k-points, surface states and underside included, so they aren't the material's own. Where a molecule has no bound empty level, its LUMO is a state of its box. The dipole is the whole cell's, and is positive where its positive end is on top. Numbers differ from state to state. Positions are those of the reacting atom, its ligands and their bonded neighbours, or of the atoms around a vacancy, with the vacuum along +z.", "each": [{"state": "the starting surface", "formula": "Al₂₆F₇₈", "bonded_neighbours_Å": {"Al17": "F99 1.64, F79 1.80, F37 1.80, F102 1.83, F95 1.86"}, "bonds_that_tie_it_to_the_surface_Å": {"Al17": [1.8, 1.8, 1.83, 1.86]}, "bader_charges_e": {"Al17": 2.64}, "gap_eV": {"r²SCAN+rVV10": 6.56, "HSE06-D3(BJ)": 7.94}, "band_edges_from_the_vacuum_eV": {"r²SCAN+rVV10": {"highest_filled": -9.36, "lowest_empty": -2.8}, "HSE06-D3(BJ)": {"highest_filled": -10.57, "lowest_empty": -2.63}}, "dipole_e_Å": 0.62, "positions_Å": "Al17 8.90 16.93 15.01; F37 7.12 16.92 14.73; F79 10.69 17.07 14.83; F95 8.91 18.77 14.82; F99 8.87 16.38 16.55; F102 8.98 15.66 13.69"}, {"state": "the surface with 1 Br on its Al atom and 1 F fewer", "formula": "Al₂₆BrF₇₇", "other_starts_relaxed_by_dft_lie_higher_by_eV": [0.2], "bonded_neighbours_Å": {"Al17": "F79 1.80, F37 1.81, F101 1.84, F95 1.86, Br104 2.24"}, "bonds_that_tie_it_to_the_surface_Å": {"Al17": [1.8, 1.81, 1.84, 1.86]}, "ligands'_bonds_to_metal_atoms_Å": ["Br: Br104–Al17 2.24"], "rise_from_its_starting_place_Å": 0.03, "bader_charges_e": {"Al17": 2.59, "Br104": -0.78}, "gap_eV": {"r²SCAN+rVV10": 5.07, "HSE06-D3(BJ)": 5.84}, "band_edges_from_the_vacuum_eV": {"r²SCAN+rVV10": {"highest_filled": -7.83, "lowest_empty": -2.76}, "HSE06-D3(BJ)": {"highest_filled": -8.41, "lowest_empty": -2.58}}, "dipole_e_Å": 0.66, "positions_Å": "Al17 8.90 16.91 15.04; F37 7.12 16.92 14.73; F79 10.69 17.07 14.83; F95 8.91 18.76 14.82; F101 8.98 15.66 13.69; Br104 8.86 16.11 17.13"}, {"state": "HBr", "formula": "HBr", "bonded_neighbours_Å": {"H1": "Br2 1.42"}, "bader_charges_e": {"H1": 0.13, "Br2": -0.13}}, {"state": "HF", "formula": "HF", "bonded_neighbours_Å": {"H1": "F2 0.92"}, "bader_charges_e": {"H1": 0.72, "F2": -0.72}}, {"state": "the surface without its Al atom and 3 F", "formula": "Al₂₅F₇₅", "other_starts_relaxed_by_dft_lie_higher_by_eV": [0.28, 0.29, 0.43, 0.45, 0.72], "bonded_neighbours_Å": {"F36": "Al21 1.72, Al14 1.96", "F92": "Al14 1.66", "Al10": "F100 1.73, F44 1.73, F66 1.75, F70 1.76, F59 1.83", "Al14": "F92 1.66, F35 1.85, F45 1.86, F66 1.86, F89 1.87, F36 1.96", "Al21": "F26 1.71, F36 1.72, F37 1.75, F42 1.80, F75 1.82", "Al23": "F76 1.71, F97 1.73, F59 1.74, F96 1.76, F34 1.80", "F96": "Al23 1.76, Al16 1.88", "Al16": "F30 1.63, F87 1.76, F88 1.80, F81 1.87, F96 1.88"}, "gap_eV": {"r²SCAN+rVV10": 6.15, "HSE06-D3(BJ)": 7.52}, "dipole_e_Å": 0.1, "positions_Å": "Al10 11.56 5.80 13.32; Al14 8.76 7.96 13.40; Al16 12.35 1.02 14.53; Al21 5.82 6.28 13.56; Al23 10.15 2.70 12.50; F36 7.53 6.43 13.46; F92 8.89 7.92 15.05; F96 10.89 2.07 13.97"}, {"state": "AlF₂Br", "formula": "AlBrF₂", "bonded_neighbours_Å": {"Al1": "F2 1.63, F3 1.63, Br4 2.21"}, "bader_charges_e": {"Al1": 2.52, "F2": -0.87, "F3": -0.87, "Br4": -0.78}, "homo_lumo_gap_eV": {"r²SCAN+rVV10": 6.26, "HSE06-D3(BJ)": 6.83}, "positions_Å": "Al1 8.18 8.02 7.77; F2 8.98 8.34 6.39; F3 7.03 6.87 7.76; Br4 8.65 9.13 9.62"}, {"state": "AlF₃", "formula": "AlF₃", "bonded_neighbours_Å": {"Al1": "F4 1.63, F3 1.63, F2 1.63"}, "bader_charges_e": {"Al1": 2.6, "F4": -0.87}}, {"state": "(AlF₂Br)₂", "formula": "Al₂Br₂F₄", "bonded_neighbours_Å": {"Al1": "F2 1.63, F7 1.80, F3 1.80, Br4 2.21", "Al5": "F6 1.63, F7 1.80, F3 1.80, Br8 2.21"}, "bader_charges_e": {"Al1": 2.55, "Al5": 2.55, "F7": -0.9, "Br8": -0.78}}, {"state": "SiBr₄", "formula": "SiBr₄", "bonded_neighbours_Å": {"Si1": "Br4 2.19, Br3 2.19, Br5 2.19, Br2 2.19"}, "bader_charges_e": {"Si1": 2.72, "Br5": -0.68}}, {"state": "SiFBr₃", "formula": "SiBr₃F", "bonded_neighbours_Å": {"Si1": "F2 1.58, Br3 2.18, Br4 2.18, Br5 2.18"}, "bader_charges_e": {"Si1": 2.94, "F2": -0.86, "Br5": -0.69}}]}, "run_times": ["r²SCAN+rVV10 relaxation in our DFT code, with the learned potential PET-MAD choosing the steps, 14 runs (100 to 104 atoms): 39 to 80 s each on 16 vCPUs (AMD EPYC, Intel Xeon).", "r²SCAN+rVV10 single point in our DFT code, with a search for lower electronic states, 14 runs (100 to 104 atoms): 46 to 218 s each on 16 vCPUs (AMD EPYC, Intel Xeon).", "search for low forms with the learned potential PET-MAD and D3(BJ), 3 runs (100 to 104 atoms): 925 to 2,497 s each on 16 vCPUs (AMD EPYC, Intel Xeon).", "search for low forms with the learned potential PET-MAD and D3(BJ), 4 runs (100 to 104 atoms): 1,318 to 2,254 s each on 32 vCPUs (AMD EPYC).", "rev-vdW-DF2 single point in our DFT code, with a search for lower electronic states, 4 runs (100 to 104 atoms): 31 to 68 s each on 16 vCPUs (AMD EPYC).", "RPBE single point in our DFT code, with a search for lower electronic states, 4 runs (100 to 104 atoms): 21 to 107 s each on 16 vCPUs (AMD EPYC, Intel Xeon).", "HSE06-D3(BJ) single point in our DFT code, with a search for lower electronic states, 2 runs (100 to 104 atoms): 11 s each on one H200.", "ωB97M-V single point in our DFT code, with a search for lower electronic states, 2 runs (100 to 104 atoms): 31 to 33 s each on one H200.", "HSE06-D3(BJ) single point in our DFT code, with a search for lower electronic states, 2 runs (100 to 104 atoms): 16 to 17 s each on one H100.", "ωB97M-V single point in our DFT code, with a search for lower electronic states, 2 runs (100 to 104 atoms): 27 to 36 s each on one H100.", "search for a molecule's low forms with the learned potential OrbMol-v2, 7 runs (2 to 7 atoms): 9 to 21 s each on 8 vCPUs (AMD EPYC, Intel Xeon).", "r²SCAN+rVV10 relaxation of a molecule in our DFT code, with the learned potential OrbMol-v2 choosing the steps, 7 runs (2 to 8 atoms): 12 to 37 s each on 16 vCPUs (AMD EPYC, Intel Xeon).", "r²SCAN+rVV10 single point of a molecule in our DFT code, with a search for lower electronic states, 6 runs (2 to 5 atoms): 29 to 37 s each on 8 vCPUs (AMD EPYC).", "rev-vdW-DF2 single point of a molecule in our DFT code, with a search for lower electronic states, 6 runs (2 to 5 atoms): 18 to 25 s each on 8 vCPUs (AMD EPYC).", "RPBE single point of a molecule in our DFT code, with a search for lower electronic states, 6 runs (2 to 5 atoms): 9 to 25 s each on 8 vCPUs (AMD EPYC).", "HSE06-D3(BJ) single point of a molecule in our DFT code, with a search for lower electronic states, 4 runs (2 to 4 atoms): 19 to 49 s each on 8 vCPUs (AMD EPYC).", "ωB97M-V single point of a molecule in our DFT code, with a search for lower electronic states, 4 runs (2 to 4 atoms): 59 to 126 s each on 8 vCPUs (AMD EPYC).", "r²SCAN+rVV10 single point of a molecule in our DFT code, with a search for lower electronic states (8 atoms): 65 s on 16 vCPUs (Intel Xeon).", "rev-vdW-DF2 single point of a molecule in our DFT code, with a search for lower electronic states (8 atoms): 24 s on 16 vCPUs (Intel Xeon).", "RPBE single point of a molecule in our DFT code, with a search for lower electronic states (8 atoms): 21 s on 16 vCPUs (Intel Xeon).", "HSE06-D3(BJ) single point of a molecule in our DFT code, with a search for lower electronic states, 3 runs (5 to 8 atoms): 9 to 11 s each on one H200.", "ωB97M-V single point of a molecule in our DFT code, with a search for lower electronic states, 2 runs (5 to 8 atoms): 13 to 17 s each on one H200.", "ωB97M-V single point of a molecule in our DFT code, with a search for lower electronic states (5 atoms): 17 s on one H100."]}